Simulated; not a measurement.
{"material": "amorphous Ge₃₈Ga₂₇Se₃₅", "family": "selector and phase-change alloys", "design": {"base": "Ge", "second": "Ga", "second_percent": 27, "third": "Se", "third_percent": 35, "fourth": null, "fourth_percent": 0}, "nominal_atomic_percent": {"Ga": 27.0, "Ge": 38.0, "Se": 35.0}, "method": "One cell of this glass, which learned potentials quenched from the melt and DFT then relaxed. One cell's values scatter about the glass's. The melts were cooled under a load, which was chosen to bring six trial glasses near their measured densities. So fast a quench leaves more disorder than a real glass has, and the composition may really crystallise or unmix. VASP then calculated the cells in r²SCAN+rVV10 at one k-point, without spin. A cell counts as relaxed if no force is over 0.15 eV/Å. A learned potential proposes how the ions follow a strain or a field, and directions in which it slides are pinned. That can leave one cell's modulus a fifth too high. The moduli are Voigt's averages, an upper bound. Neighbours are counted within 0.4 Å of the sum of their covalent radii but not across four-membered rings, and their means are over the atoms. The mean bond length averages each kind of bond's median. The formation energy is from the elements' crystals and molecules, whose runs had their own cutoff and k-meshes, with no correction. The electrons' responses are plain r²SCAN's. The spectrum is of independent electrons on a finer mesh, with the empty bands raised by HSE06's shift. Tauc's line is fitted where α is 100,000 to 400,000 per cm. The index is at 1550 nm, from that spectrum alone. The index leaves out the defects' absorption, below the Tauc gap or under 0.25 eV in r²SCAN. A nearly gapless cell's index can be a fifth from the others'.", "check_against_measurements": {"summary": "Against measurements on chalcogenide films and glasses, this method's mean error, and its root-mean-square error in a change, were: density 3% low and 4% (32 cases, and 1 with no value); Young's modulus 14% low and 20% (32 cases); index 7% high and 11% (18 cases); dielectric constant κ 4% high and 24% (8 cases, and 2 with no value); Tauc gap 22% low and 29% (27 cases). Over amorphous materials of all sorts, they were 1% high and 2% for 50 bond lengths, and 1% high and 13% for 53 coordination numbers. Between like materials the Tauc gap did no better than predicting no change. There were too few cases to judge dielectric constant κ. No formation energy or thermal conductivity was compared.", "properties": {"density": {"bar": "met", "least_change_taken_as_resolved": "10%"}, "Young's modulus": {"bar": "missed, with an error in a change of 20%, against a bar of 13% and 44% for predicting no change", "least_change_taken_as_resolved": "22%"}, "refractive index": {"bar": "missed, with an error in a change of 11%, against a bar of 3.5% and 22% for predicting no change", "least_change_taken_as_resolved": "13%"}, "mean bond length": {"bar": "missed, with an error in a change of 2.7% among films, against a bar of 2% and 22% for predicting no change", "least_change_taken_as_resolved": "4%"}, "mean coordination number": {"bar": "missed, with an error in a change of 13% (15% among films), against a bar of 10% and 69% for predicting no change", "least_change_taken_as_resolved": "17%"}}, "failed": {"Tauc gap, between like materials": "an error in a change of 29%, against a bar of 9% and 24% for predicting no change"}}, "atoms_in_the_cell": {"Ga": 28, "Ge": 39, "Se": 36}, "density_g_per_cm3": 5.043, "youngs_modulus_gpa": 61.489, "mean_coordination": 3.573, "mean_bond_length_angstrom": 2.47, "formation_energy_ev_per_atom": -0.247, "bulk_modulus_gpa": 38.369, "shear_modulus_gpa": 24.937, "failures": [], "structure_from_the_learned_potential": {"cubic_cell_side_angstrom": 13.665, "positions_angstrom": {"Ga": [[12.914, 2.656, 9.558], [10.303, 7.794, 8.413], [9.419, 10.089, 12.305], [1.367, 0.209, 11.358], [0.599, 7.552, 2.514], [5.805, 11.026, 10.365], [3.667, 2.011, 0.46], [7.514, 6.527, 5.977], [6.415, 9.797, 2.49], [8.863, 4.14, 9.067], [0.534, 9.539, 9.086], [10.294, 2.454, 2.859], [6.578, 10.332, 6.71], [3.216, 8.97, 12.392], [12.848, 13.441, 1.478], [11.372, 5.777, 11.325], [9.757, 8.387, 2.907], [9.358, 12.036, 1.896], [4.144, 7.713, 8.406], [0.076, 10.714, 12.802], [1.299, 6.211, 10.111], [3.535, 1.431, 4.178], [4.384, 6.055, 2.145], [9.334, 12.679, 9.679], [10.628, 3.788, 6.458], [2.473, 3.549, 7.156], [10.754, 1.672, 12.503], [1.215, 4.364, 2.911]], "Ge": [[0.768, 11.102, 7.265], [5.586, 13.351, 11.122], [7.286, 1.373, 0.876], [3.498, 0.443, 10.133], [4.313, 5.325, 4.502], [5.757, 11.264, 0.55], [0.715, 9.694, 1.303], [8.339, 4.377, 6.7], [11.738, 9.688, 9.407], [13.166, 6.724, 5.49], [5.266, 6.753, 10.476], [5.269, 3.067, 4.367], [4.781, 10.07, 8.311], [12.833, 12.955, 7.535], [8.85, 4.827, 0.297], [1.103, 11.122, 3.351], [1.3, 3.939, 9.207], [8.705, 4.388, 2.67], [11.184, 13.276, 11.146], [8.208, 6.596, 3.628], [3.178, 11.442, 7.01], [7.397, 2.911, 10.541], [7.362, 0.6, 9.683], [3.854, 13.655, 7.736], [11.607, 10.89, 11.659], [3.423, 11.321, 4.51], [5.132, 6.412, 6.534], [6.32, 0.436, 7.447], [6.577, 3.182, 2.34], [0.164, 9.89, 5.167], [6.467, 7.366, 2.019], [13.109, 0.271, 9.84], [8.508, 2.667, 12.739], [3.129, 2.853, 10.43], [6.633, 2.661, 6.328], [5.32, 0.08, 13.613], [9.485, 8.187, 0.31], [11.73, 13.528, 5.208], [5.24, 4.212, 10.251]], "Se": [[8.557, 10.462, 3.534], [9.323, 6.317, 10.196], [8.259, 10.445, 10.13], [11.694, 8.746, 4.787], [2.02, 4.897, 5.179], [8.667, 0.524, 2.779], [4.971, 4.046, 7.678], [8.53, 8.56, 6.824], [13.146, 7.33, 11.222], [4.627, 13.101, 3.489], [5.154, 9.532, 4.563], [2.008, 2.113, 2.361], [1.94, 2.605, 12.518], [5.103, 4.122, 0.642], [1.84, 10.434, 11.031], [10.846, 11.52, 7.869], [0.186, 13.417, 3.727], [5.597, 9.556, 12.347], [3.146, 6.624, 11.767], [11.931, 1.971, 1.069], [12.254, 3.568, 11.724], [11.582, 11.431, 1.516], [1.667, 7.596, 8.162], [11.855, 2.431, 4.771], [7.446, 6.825, 13.484], [12.758, 5.601, 3.107], [8.143, 11.87, 13.479], [2.102, 5.965, 1.325], [11.654, 5.885, 7.405], [10.714, 2.503, 8.52], [10.905, 6.173, 0.041], [1.813, 8.224, 4.555], [2.288, 1.264, 6.329], [1.047, 12.882, 13.604], [7.542, 12.493, 6.177], [3.089, 9.431, 1.045]]}}, "structure_relaxed_by_dft": {"cubic_cell_side_angstrom": 13.593, "positions_angstrom": {"Ga": [[12.899, 2.598, 9.484], [10.212, 7.809, 8.435], [9.356, 10.026, 12.241], [1.392, 0.155, 11.273], [0.542, 7.471, 2.53], [5.782, 10.956, 10.316], [3.623, 2.019, 0.433], [7.444, 6.518, 5.952], [6.358, 9.733, 2.442], [8.854, 4.114, 9.039], [0.499, 9.491, 9.031], [10.223, 2.421, 2.888], [6.61, 10.299, 6.697], [3.23, 8.906, 12.341], [12.777, 13.395, 1.472], [11.323, 5.746, 11.261], [9.737, 8.321, 2.914], [9.299, 11.978, 1.903], [4.131, 7.638, 8.398], [0.085, 10.652, 12.756], [1.289, 6.207, 10.099], [3.479, 1.434, 4.187], [4.279, 6.022, 2.038], [9.296, 12.636, 9.598], [10.577, 3.736, 6.436], [2.45, 3.559, 7.087], [10.716, 1.661, 12.41], [1.145, 4.301, 2.884]], "Ge": [[0.783, 11.048, 7.223], [5.551, 13.275, 11.068], [7.236, 1.361, 0.835], [3.494, 0.456, 10.063], [4.281, 5.369, 4.41], [5.769, 11.241, 0.533], [0.731, 9.601, 1.305], [8.303, 4.383, 6.678], [11.671, 9.658, 9.364], [13.11, 6.653, 5.517], [5.334, 6.732, 10.423], [5.199, 3.096, 4.32], [4.771, 10.0, 8.242], [12.779, 12.892, 7.457], [8.832, 4.782, 0.312], [1.114, 11.091, 3.316], [1.283, 3.979, 9.128], [8.66, 4.349, 2.682], [11.14, 13.196, 11.083], [8.136, 6.547, 3.623], [3.174, 11.391, 6.931], [7.363, 2.893, 10.471], [7.311, 0.58, 9.627], [3.848, 13.586, 7.671], [11.545, 10.814, 11.622], [3.43, 11.278, 4.478], [5.071, 6.451, 6.452], [6.279, 0.474, 7.393], [6.524, 3.148, 2.302], [0.151, 9.859, 5.113], [6.398, 7.294, 1.966], [13.079, 0.209, 9.774], [8.48, 2.644, 12.66], [3.128, 2.867, 10.345], [6.586, 2.698, 6.278], [5.258, 0.108, 13.527], [9.472, 8.15, 0.326], [11.64, 13.377, 5.174], [5.231, 4.215, 10.213]], "Se": [[8.489, 10.39, 3.516], [9.231, 6.311, 10.188], [8.22, 10.375, 10.055], [11.605, 8.706, 4.854], [1.989, 4.893, 5.106], [8.567, 0.525, 2.796], [4.93, 4.037, 7.621], [8.508, 8.556, 6.757], [13.086, 7.31, 11.247], [4.697, 13.075, 3.579], [5.132, 9.501, 4.541], [1.988, 2.06, 2.32], [1.92, 2.59, 12.416], [5.081, 4.102, 0.558], [1.843, 10.395, 10.987], [10.776, 11.458, 7.804], [0.203, 13.356, 3.722], [5.613, 9.511, 12.305], [3.179, 6.569, 11.71], [11.838, 1.99, 1.075], [12.213, 3.543, 11.639], [11.522, 11.377, 1.531], [1.661, 7.544, 8.118], [11.811, 2.372, 4.759], [7.441, 6.756, 13.391], [12.602, 5.537, 3.131], [8.123, 11.865, 13.377], [1.976, 5.884, 1.264], [11.528, 5.883, 7.394], [10.655, 2.436, 8.489], [10.879, 6.098, 0.06], [1.777, 8.141, 4.557], [2.215, 1.256, 6.313], [1.034, 12.815, 13.555], [7.579, 12.455, 6.199], [3.113, 9.281, 1.082]]}}, "run_times": ["melt and quench on a learned NEP in LAMMPS, and an anneal on PET-MAD-S 1.6, 6 runs (97 to 103 atoms): 1,007 to 1,607 s each on 4 vCPUs (AMD EPYC).", "r²SCAN+rVV10 relaxation in VASP, 6 runs (97 to 103 atoms): 354 to 989 s each on 16 vCPUs (AMD EPYC, Intel Xeon).", "r²SCAN response to a field in VASP, 3 runs (97 to 103 atoms): 1,316 to 1,507 s each on 16 vCPUs (AMD EPYC, Intel Xeon).", "r²SCAN+rVV10 force constants in VASP, 3 runs (97 to 103 atoms): 523 to 703 s each on 16 vCPUs (AMD EPYC, Intel Xeon).", "r²SCAN+rVV10 elastic constants in VASP, 6 runs (97 to 103 atoms): 363 to 1,012 s each on 16 vCPUs (AMD EPYC, Intel Xeon).", "HSE06 levels in VASP, 4 runs (97 to 103 atoms): 108 to 162 s each on 16 vCPUs (AMD EPYC, Intel Xeon).", "r²SCAN optical spectrum in VASP, 4 runs (97 to 103 atoms): 331 to 564 s each on 16 vCPUs (AMD EPYC, Intel Xeon).", "r²SCAN response to a field in VASP, with no result: 120 s on 16 vCPUs (AMD EPYC)."]}